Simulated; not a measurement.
{"formula": "Sr3Cu4As4", "space_group": "P-3m1", "property": "Bader charges", "method": {"name": "r²SCAN, with Bader's analysis of the density", "program": "our DFT code", "known_error": "In our tests on over 100 crystals, our DFT code's and VASP's mean charges of an element differed by 0.01 e in the median, and by about 0.3 e at most, in perchlorates, where our DFT code's match a calculation with all the electrons."}, "notes": ["Sites are numbered by element in the order of the structure's list, and are given only where an element's atoms differ by 0.05 e or more.", "A Bader charge is not an oxidation state: in a salt it's usually smaller, and in an alloy it also counts how the atoms share the space.", "Our own script averages the atoms' charges, and gives any maximum of the density on a bond between two like atoms of a non-metal or metalloid to those atoms.", "Electrons between the atoms, as in an electride, count as an atom's unless the density has a maximum there."], "structure": {"cell": {"a": 4.175, "c": 15.713}, "sites": [["Sr", "1a", 0, 0, 0], ["Sr", "2c", 0, 0, 0.2802], ["Cu", "2d", "1/3", "2/3", 0.141], ["Cu", "2d", "1/3", "2/3", 0.5577], ["As", "2d", "1/3", "2/3", 0.4052], ["As", "2d", "1/3", "2/3", 0.862]], "relaxed_in": "r²SCAN", "starting_structure": "a calculated one from the Open Quantum Materials Database"}, "values": {"mean_charges_e": {"Sr": 1.41, "Cu": 0.03, "As": -1.08}, "charges_of_unlike_sites_e": {"Cu1": -0.13, "Cu2": 0.19, "As1": -0.94, "As2": -1.23}, "mean_basin_volumes_Å3": {"Sr": 18.8, "Cu": 16.8, "As": 28.4}}, "ground_state": {"method": "r²SCAN", "program": "our DFT code", "energy_above_hull_meV_per_atom": 46, "magnetic_order": "none"}, "run_times": {"this_property": ["Our DFT code, r²SCAN single point with Bader charges (11 atoms, 576 k-points): 18 s on 16 vCPUs (AMD EPYC)."]}}